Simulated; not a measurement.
{"formula": "Cu3In2(PO4)4", "space_group": "P2_1/c", "property": "band gap", "method": {"name": "HSE06, without phonons or spin–orbit coupling", "program": "dft", "known_error": "In our tests on nine magnetic oxides of copper, HSE06's gap was always wider than the measured one, by 1.4 eV on average."}, "notes": ["Excitations within a partly filled d shell can absorb light far below this gap.", "HSE06 with spin–orbit coupling isn't set up here for magnets.", "Spin–orbit coupling, which is left out, may change this gap.", "Coordinates of k are in the reciprocal axes of the conventional cell.", "The remaining notes are on the crystal's structure and ground state.", "r²SCAN can choose the wrong magnetic order, or give one to a crystal that really has none."], "values": {"band_gap_eV": 3.74, "gap_type": "indirect, but nearly direct", "valence_top_at": "Γ", "conduction_bottom_at": "zone-boundary point k = (0, 0.5, 0.5)", "least_direct_gap_eV": 3.76, "least_direct_gap_at": "Γ", "band_gap_with_spin_orbit_eV": null, "sizes_of_the_largest_moments_within_atomic_spheres_μB": {"Cu": 0.78}}, "structure": {"cell": {"a": 8.94, "b": 8.829, "c": 7.882, "beta": 107.78}, "sites": [["Cu", "2a", 0, 0, 0], ["Cu", "4e", 0.4053, 0.1277, 0.388], ["In", "4e", 0.2444, 0.5005, 0.2464], ["P", "4e", 0.0866, 0.1883, 0.356], ["P", "4e", 0.4011, 0.6623, 0.6589], ["O", "4e", 0.061, 0.6396, 0.1035], ["O", "4e", 0.0872, 0.1354, 0.8428], ["O", "4e", 0.1109, 0.1262, 0.1867], ["O", "4e", 0.2375, 0.1335, 0.5071], ["O", "4e", 0.268, 0.6105, 0.5003], ["O", "4e", 0.4045, 0.6622, 0.19], ["O", "4e", 0.4053, 0.5843, 0.833], ["O", "4e", 0.4366, 0.1474, 0.8805]], "relaxed_in": "r²SCAN", "starting_structure": "a measured one from the Crystallography Open Database"}, "ground_state": {"method": "r²SCAN", "program": "dft", "energy_above_hull_meV_per_atom": 2, "band_gap_eV": 1.28, "magnetic_order": "antiferromagnetic"}, "run_times": {"this_property": ["HSE06 single point with band energies (50 atoms, 20 k-points, bands at 6 k-points, spin-polarised): 2.5 min on 32 vCPUs (AMD EPYC)."]}}